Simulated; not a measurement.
{"material": "amorphous Si₅₆W₄₄", "nominal_atomic_percent": {"Si": 56.0, "W": 44.0}, "how_its_cells_were_made": "The learned potential PET-MAD-S 1.6 cooled 6 melts of about 100 atoms (starting temperature 2300 to 2600 K) at 25 to 28 K/ps, with its pressure corrected to DFT's, to 45% of their starting temperature, and then to 300 K in a few ps. VASP, in r²SCAN at one k-point, without spin, then relaxed each glass's atoms and volume at 0 K. So fast a quench leaves more disorder than a real glass has, and the composition may really crystallise or unmix.", "cell": "Number 4 of 6. One cell's values scatter about the glass's.", "atoms_in_the_cell": {"Si": 56, "W": 44}, "structure": {"method": "A learned potential's quench, relaxed in r²SCAN by VASP.", "cubic_cell_side_angstrom": 11.361, "positions_angstrom": {"Si": [[3.42, 0.08, 0.44], [0.23, 6.12, 2.98], [10.07, 7.61, 11.21], [3.04, 9.92, 8.04], [6.92, 8.3, 2.27], [8.83, 0.78, 11.26], [2.28, 0.89, 5.42], [5.93, 10.12, 0.92], [5.48, 1.91, 11.07], [4.59, 7.6, 8.81], [1.96, 3.69, 1.2], [9.36, 1.77, 7.68], [10.9, 10.72, 0.25], [5.82, 3.34, 2.94], [0.92, 3.47, 5.23], [5.29, 4.57, 4.95], [9.88, 4.58, 4.75], [0.62, 5.8, 6.33], [10.44, 1.96, 4.35], [8.0, 6.43, 3.45], [9.2, 6.54, 7.48], [0.46, 10.36, 2.83], [3.79, 2.34, 7.21], [11.1, 7.87, 4.76], [5.22, 11.2, 3.12], [8.1, 10.7, 7.75], [1.32, 3.48, 7.62], [7.02, 2.11, 9.14], [3.44, 9.01, 4.32], [6.72, 1.45, 4.2], [8.02, 4.33, 8.22], [0.08, 4.25, 9.62], [11.27, 9.07, 9.43], [2.2, 9.09, 0.55], [0.27, 1.72, 10.36], [1.89, 1.33, 8.39], [6.68, 10.34, 5.49], [9.54, 5.34, 1.85], [9.19, 5.49, 10.07], [0.59, 10.66, 7.7], [1.03, 8.05, 7.19], [2.1, 2.17, 3.39], [6.54, 8.52, 10.36], [7.91, 2.81, 0.57], [3.11, 6.3, 1.58], [3.45, 6.7, 4.31], [7.11, 4.75, 1.48], [2.34, 5.94, 8.16], [10.32, 2.66, 0.94], [4.29, 4.28, 9.46], [8.22, 10.33, 2.92], [0.98, 7.05, 0.33], [7.54, 8.15, 6.86], [5.29, 6.28, 6.77], [8.01, 3.11, 5.97], [10.57, 10.86, 4.79]], "W": [[11.17, 6.66, 8.91], [8.56, 0.59, 5.59], [0.08, 3.71, 2.85], [9.74, 7.85, 2.4], [0.14, 1.38, 6.5], [8.78, 8.55, 9.21], [1.19, 1.13, 1.3], [4.36, 2.19, 4.8], [4.35, 8.55, 2.04], [9.41, 2.87, 9.93], [8.38, 3.1, 3.07], [5.78, 9.54, 7.88], [2.82, 11.13, 3.15], [9.91, 0.59, 2.32], [4.53, 4.25, 0.72], [4.23, 0.54, 9.0], [6.87, 6.53, 8.72], [3.0, 4.72, 6.14], [4.08, 1.97, 1.87], [1.37, 9.9, 5.45], [7.6, 5.6, 5.65], [4.9, 6.7, 11.1], [5.76, 8.1, 4.84], [3.43, 7.86, 6.62], [2.24, 5.23, 10.52], [10.02, 11.23, 9.23], [10.05, 9.0, 6.86], [4.29, 10.73, 5.88], [6.65, 4.33, 10.4], [4.27, 9.57, 10.52], [10.23, 4.18, 7.2], [2.8, 2.31, 10.6], [1.55, 8.13, 2.79], [8.57, 9.65, 0.45], [8.49, 8.65, 4.63], [7.01, 0.79, 1.65], [2.24, 7.98, 9.59], [5.53, 6.11, 2.77], [5.78, 3.81, 7.38], [7.81, 6.76, 0.33], [1.59, 10.82, 10.12], [6.19, 1.13, 6.96], [6.82, 11.08, 9.96], [3.16, 4.42, 3.42]]}}, "density": {"method": "The volume that VASP's r²SCAN gave after the learned potential's quench.", "known_error": "Against 31 measured amorphous metals it was 3% high on average, and its root-mean-square error in a change was 9%.", "g_per_cm3": 10.9}, "resistivity": {"method": "Calculated by the Kubo–Greenwood formula, in r²SCAN without spin, by our plane-wave PAW DFT code, at 500 eV on a shifted 3×3×3 mesh. The formula's delta function is broadened to a half-width of 0.1 eV at 1/e of its height. The conductivity is averaged over the axes. The structure is VASP's relaxed one, with no thermal motion, so the temperature enters only by the Fermi function. Spin–orbit coupling, localisation beyond the cell, and a real sample's impurities, voids and surfaces are left out.", "known_error": "Our check covered only alloys that are at least half metal, which this isn't. One paper's six films of Ta, W or Mo, with over half Si and N, came out at 0.4 to 1.1 of their measured values.", "cautions": ["Some of these results are doubtful; see the notes after them."], "at_300_k_microohm_cm": 301.0, "at_other_broadenings_microohm_cm": {"0.05 eV": 350.0, "0.2 eV": 273.0, "0.4 eV": 249.0}, "notes_on_the_results": {"cautions": ["In this cell, the program found no broadening at which the conductivity is level at 300 K."]}}, "density_of_states": {"method": "Our sums over the same levels, in r²SCAN without spin, by our plane-wave PAW DFT code, each broadened by exp(−x²/s²) with s = 0.15 eV, and counting both spins.", "known_error": "It wasn't checked against measurements. A measured Sommerfeld coefficient is larger than the bare one, by the electrons' coupling to vibrations and spins.", "at_the_fermi_level_per_ev_and_atom": 0.36}, "run_times": ["r²SCAN ground state and Kubo–Greenwood sums in our DFT code (100 atoms): 139 s on 16 vCPUs (AMD EPYC)."]}